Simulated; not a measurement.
{"fragment": "ScBr3", "formula": "ScBr3", "covered_by": "Sc*, 12 in the cell, or 10.3 a nm²", "face": "Al₃Sc(111)", "about": "Part of a network of reactions for the thermal atomic layer deposition of Al3Sc on itself. The slab was cut from the crystal at rev-vdW-DF2's lattice (a = 4.094 Å), and is 7.3 Å thick, with its lowest 50% of atoms held and Al and Sc outermost. In rev-vdW-DF2 it had the lowest surface energy of 9 endings of 5 low-index faces that aren't polar, each in its smallest cell, at chemical potentials midway between those of the film's equilibria with its two neighbouring solids. In rev-vdW-DF2's tests of this slab with Cl, CO and an adatom, a finer k-mesh than the energies' moved an energy of adsorption by up to 0.03 eV (2.3%), a wider cell (where the site was the same) by 0.04 eV (2.8%), and more held layers by 0.11 eV (7.6%), where the percentages are of those energies' mean size.", "method": "Plane-wave PAW DFT in our DFT code. rev-vdW-DF2 made the structures and vibrations, from starts that learned potentials proposed, and r²SCAN+rVV10, optB88-vdW and RPBE are single points on those structures. optB88-vdW is close kin to rev-vdW-DF2, so their agreement shows little. RPBE has no dispersion, so it binds large fragments too weakly, to the slab and to each other. A star marks what is adsorbed. Energies are electronic, with no zero-point energy unless they say so. PET-MAD ran with D3 dispersion. The slab is Al48Sc16, with its lowest 32 atoms held, in a cell of 1.16 nm² by 27.5 Å, with a dipole correction. Its k-mesh is 2×2 shifted for structures and 3×3 shifted for energies, which are extrapolated from a Gaussian smearing of 0.2 eV. Each energy had a search for lower electronic states. rev-vdW-DF2's also tested for a magnet, and the other methods have spin only where it found one. But r²SCAN+rVV10, which favours magnets, was tried with spin on this layer in any case. In a bond or a structure the slab's atoms are marked (s) and the layer's (l), and z is from the slab's highest atom under the layer alone. Atoms count as bonded within 1.22 times the sum of their covalent radii plus 0.1 Å, and hollows of different stacking aren't told apart. Wavenumbers are with the slab held still, so by the reduced mass the stretch of a bond to one of its atoms is too low, by up to about half where that atom is much the lighter. The layer is held still too, so the stretch of a heavy atom's bond to one of its light atoms can be several times too low. The layer serves as the surface. Its atoms stay near their places in the lowest arrangement found in which all touch the slab, and none of the slab's moves by over about 1.8 Å. Each energy is taken against that layer alone. Whatever the equation names is added to the whole layer. Whether such a layer would form, or last at a process's temperature, isn't tested here.", "the_layer_alone_in_rev-vdW-DF2": {"copies_by_their_bonds": {"Sc to 3 Al": 8, "Sc to 1 Sc": 4}, "contacts_of_bonding_length_between_copies": {"Sc–Sc": 36}}, "known_errors": ["Against 9 binding energies of H, O and small molecules on Ru, Rh and Ir, derived from measurements, the mean absolute error was 0.33 eV (29% of the mean size) in rev-vdW-DF2, 0.49 (43%) in r²SCAN+rVV10, 0.33 (29%) in optB88-vdW and 0.29 (25%) in RPBE. In rev-vdW-DF2, all of them were too strong. RPBE's error is mostly that of NH₃ and two alkanes, which it binds too weakly or not at all. In rev-vdW-DF2, 7 differences between them of over 0.2 eV (0.61 on average) were 25% off, and 100% had the right sign. So rev-vdW-DF2 missed our pass mark (0.2 eV and 25%, with differences under 50% off and 85% right in sign). Trends between faces are barely tested. No measured case had a halogen, a precursor or a large ligand, or was on Mo or a compound.", "In all 26 whole reactions that were checked against tabulated enthalpies (of metal halides, carbonyls and RuO₄), all four methods put the way from the gaseous precursor to the film too far uphill, by a mean 1.6 to 1.9 eV a molecule (47% to 57% of the mean size). Their spread doesn't show this error, and how it's shared among the steps is unknown.", "That check is of clean faces. Among spectators only two values were checked, water's binding among O on Ru and CO's barrier to burning among O on Rh (with 0.44 of a layer, against the measured 0.5), and the mean absolute error was 0.18 eV (20% of the mean size) in rev-vdW-DF2, 0.33 (37%) in r²SCAN+rVV10, 0.18 (21%) in optB88-vdW and 0.27 (30%) in RPBE. These are too few for a pass.", "A lower arrangement may exist. A fragment that is no step's reactant has seldom had such a start.", "Of 161 random states and tops on covered faces, a search twice as long from another seed found one lower by over 0.1 eV for 29 (18%), by 1.12 eV at most, and only a higher one for 25. It found one for 1 of the 2 that had none.", "In 14 random cases with no spin in the narrower cells, VASP's r²SCAN+rVV10 gave the saddles' heights over their two ends within 0.008 eV of this program's on average (1.0% of their mean size), and 0.04 eV at worst."], "search": "The learned potential PET-MAD relaxed 112 starts, and then 64 changes to the lowest. The starts brought the free molecule down onto the layer, and as that could bond its centre to the surface, 48 more were docked. Another learned potential relaxed the lowest again, with more starts. DFT relaxed 5 of the proposed structures.", "reaction": "ScBr3(g) → ScBr3*", "its_energy_eV": {"covered": {"rev-vdW-DF2": -4.28, "r²SCAN+rVV10": -4.5, "optB88-vdW": -4.41, "RPBE": -3.45, "range": "1.05 eV, 25% of their mean size (0.22 eV without RPBE)", "signs": "agree"}, "clean": {"rev-vdW-DF2": -3.21, "r²SCAN+rVV10": -3.36, "optB88-vdW": -3.29, "RPBE": -1.97}}, "rise_from_the_clean_face_eV": {"rev-vdW-DF2": -1.07, "r²SCAN+rVV10": -1.14, "optB88-vdW": -1.12, "RPBE": -1.47, "range": "0.40 eV, 33% of their mean size (0.07 eV without RPBE)", "signs": "agree"}, "in_rev-vdW-DF2": {"bonded": "Sc to 4 Sc; Br to 1 Sc (×3)", "bonded_on_the_clean_face": "Sc to 3 Al; Br to 1 Sc (×3)", "bonds_to_the_slab_Å": {"Sc1–Sc(l)": [2.89, 3.48, 3.48, 3.49], "Br2–Sc(l)": [2.64], "Br3–Sc(l)": [2.64], "Br4–Sc(l)": [2.64]}, "own_bonds_Å": {"Sc1–Br2": 2.65, "Sc1–Br3": 2.65, "Sc1–Br4": 2.65}, "bader_charge_e": -1.05, "bader_charges_e": {"Sc1": 1.11, "Br2": -0.72, "Br3": -0.72, "Br4": -0.72}, "work_function_eV": {"the_layer_alone": 3.72, "with_it": 4.13}, "wavenumbers_cm-1": "27 27 27 57 58 106 118 118 122 203 227 228", "structure_Å": "Sc1 0.00 0.00 4.98; Br2 2.16 -1.26 5.84; Br3 -2.16 -1.25 5.85; Br4 0.00 2.50 5.85; Sc(l) -0.01 0.01 2.08; Sc(l) 0.00 3.04 3.27; Sc(l) -2.63 -1.52 3.27; Sc(l) 2.64 -1.52 3.26"}, "doubts": ["Some of these results are doubtful; see the notes after them."], "notes_on_the_results": {"doubts": ["ScBr3* has a moment in r²SCAN+rVV10 that differs from rev-vdW-DF2's by over 2 μB, so that energy may include the slab's own magnetism.", "In rev-vdW-DF2 1 of 5 starts of ScBr3* didn't stay as they were. The lowest of those became ScBr2* + Br*, 0.06 eV above the given state, which may be short-lived.", "On PET-MAD 48 of 112 starts of ScBr3* broke up, so it may split as it lands. Its state is only the lowest that stayed whole.", "The layer alone has a moment in r²SCAN+rVV10 that differs from rev-vdW-DF2's by over 2 μB, so that energy may include the slab's own magnetism."]}, "run_times": ["a search for a fragment's layers with the learned potential PET-MAD (84 atoms): 1,214 s on 16 vCPUs (AMD EPYC).", "anneals by molecular dynamics, and relaxations with a learned potential, and not DFT (76 atoms): 94 s on one shared H100.", "relaxations with a learned potential, and not DFT, 2 runs (76 to 80 atoms): 1 to 12 s each on one shared H100.", "rev-vdW-DF2 relaxation of a slab in our DFT code, 10 runs (76 to 80 atoms): 55 to 515 s each on 16 vCPUs (AMD EPYC, Intel Xeon).", "rev-vdW-DF2 single point on a slab in our DFT code, with a search for lower electronic states, 4 runs (76 to 80 atoms): 24 to 715 s each on 16 vCPUs (AMD EPYC, Intel Xeon).", "a search for a fragment's poses with the learned potential PET-MAD (80 atoms): 1,375 s on 16 vCPUs (Intel Xeon).", "r²SCAN+rVV10 single point on a slab in our DFT code, with a search for lower electronic states, 4 runs (76 to 80 atoms): 101 to 2,993 s each on 16 vCPUs (AMD EPYC, Intel Xeon).", "optB88-vdW single point on a slab in our DFT code, with a search for lower electronic states, 2 runs (76 to 80 atoms): 48 to 64 s each on 16 vCPUs (AMD EPYC, Intel Xeon).", "RPBE single point on a slab in our DFT code, with a search for lower electronic states, 2 runs (76 to 80 atoms): 32 to 55 s each on 16 vCPUs (AMD EPYC, Intel Xeon).", "rev-vdW-DF2 force constants of an adsorbate by finite differences in our DFT code (80 atoms): 1,257 s on 16 vCPUs (Intel Xeon)."]}